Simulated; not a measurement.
{"step": "SiI* + H* → HI* + Si*", "covered_by": "Si*, 9 in the cell, or 7.3 a nm²", "face": "tetragonal MoSi₂(112)", "about": "Part of a network of reactions for the thermal atomic layer deposition of MoSi2 on itself. The slab was cut from the crystal at rev-vdW-DF2's lattice (a = 3.215, c = 7.867 Å), and is 8.3 Å thick, with its lowest 57% of atoms held and Si outermost. In rev-vdW-DF2 it had the lowest surface energy of 19 endings of 9 low-index faces that aren't polar, each in its smallest cell, at chemical potentials midway between those of the film's equilibria with its two neighbouring solids. In rev-vdW-DF2's tests of this slab with Cl, CO and an adatom, a finer k-mesh than the energies' moved an energy of adsorption by up to 0.02 eV (1.8%), a wider cell (where the site was the same) by 0.03 eV (2.3%), and more held layers by 0.09 eV (7.4%), where the percentages are of those energies' mean size. Its outer atoms shift off their symmetric places, in patterns that lie within 0.02 eV a cell of one another. The film is taken to be this form of the crystal, though it may grow in another, or be amorphous.", "method": "Plane-wave PAW DFT in our DFT code. rev-vdW-DF2 made the structures and vibrations, from starts that learned potentials proposed, and r²SCAN+rVV10, optB88-vdW and RPBE are single points on those structures. optB88-vdW is close kin to rev-vdW-DF2, so their agreement shows little. RPBE has no dispersion, so it binds large fragments too weakly, to the slab and to each other. A star marks what is adsorbed. Energies are electronic, with no zero-point energy unless they say so. PET-MAD ran with D3 dispersion. The slab is Mo24Si60, with its lowest 48 atoms held, in a cell of 1.24 nm² by 25 Å, with a dipole correction. Its k-mesh is 2×2 shifted for structures and 3×3 for energies, which are extrapolated from a Gaussian smearing of 0.2 eV. Each energy had a search for lower electronic states. rev-vdW-DF2's also tested for a magnet, and the other methods have spin only where it found one. In a bond or a structure the slab's atoms are marked (s) and the layer's (l), and z is from the slab's highest atom under the layer alone. Atoms count as bonded within 1.22 times the sum of their covalent radii plus 0.1 Å, and hollows of different stacking aren't told apart. Wavenumbers are with the slab held still, so by the reduced mass the stretch of a bond to one of its atoms is too low, by up to about half where that atom is much the lighter. The layer is held still too, so the stretch of a heavy atom's bond to one of its light atoms can be several times too low. The layer serves as the surface. Its atoms stay near their places in the lowest arrangement found in which all touch the slab, and none of the slab's moves by over about 1.8 Å. Each energy is taken against that layer alone. Whatever the equation names is added to the whole layer. Whether such a layer would form, or last at a process's temperature, isn't tested here. Each reactant and product is at its lowest found, in a cell of its own with the whole layer.", "the_layer_alone_in_rev-vdW-DF2": {"copies_by_their_bonds": {"Si to 1 Mo and 3 Si": 4, "Si to 1 Mo and 1 Si": 2, "Si to 1 Mo and 2 Si": 2, "Si to 2 Mo and 5 Si": 1}, "contacts_of_bonding_length_between_copies": {"Si–Si": 6}, "it_rebuilds_the_face": "It moves atoms of the slab by up to about 1.8 Å."}, "search": "The learned potential PET-MAD began 36 scans and 80 guesses with the bonds half made, and refined the lowest. DFT tried 1 of its lowest paths, and a lower one may exist. Moves between sites are taken to be faster than the step.", "known_errors": ["Against 15 barriers of small molecules on Ru, Rh, Ir and NiAl, derived from measurements (three are those of functionals that match molecular beams, one of them RPBE), the mean absolute error was 0.41 eV (46% of the mean size) in rev-vdW-DF2, 0.50 (55%) in r²SCAN+rVV10, 0.35 (39%) in optB88-vdW and 0.16 (18%) in RPBE. On average rev-vdW-DF2 put the 7 from the gas 0.56 eV (77%) too low, the 5 splittings on the surface 0.29 eV (31%) too low and the 3 recombinations 0.28 eV (22%) too high. In rev-vdW-DF2, 29 differences between them of over 0.2 eV (0.87 on average) were 58% off, and 86% had the right sign. So rev-vdW-DF2 missed our pass mark (0.2 eV and 25%, with differences under 50% off and 85% right in sign). RPBE met it. Trends between faces are barely tested. No measured case had a halogen, a precursor or a large ligand, or was on Mo or a silicide.", "That check is of clean faces. Among spectators only two values were checked, water's binding among O on Ru and CO's barrier to burning among O on Rh (with 0.44 of a layer, against the measured 0.5), and the mean absolute error was 0.18 eV (20% of the mean size) in rev-vdW-DF2, 0.33 (37%) in r²SCAN+rVV10, 0.18 (21%) in optB88-vdW and 0.27 (30%) in RPBE. These are too few for a pass.", "A lower arrangement may exist. A fragment that is no step's reactant has seldom had such a start.", "It found one for 1 of the 2 that had none.", "In 14 random cases with no spin in the narrower cells, VASP's r²SCAN+rVV10 gave the saddles' heights over their two ends within 0.008 eV of this program's on average (1.0% of their mean size), and 0.04 eV at worst."], "outcome": "On the lowest proposed path DFT couldn't converge this step's saddle, so the barrier is only an estimate, which may be too high or too low. The top is no stationary point: DFT relaxed it with its reacting coordinates held where PET-MAD's path was highest, and with springs on any other bond within the adsorbate that was about to part. ", "reaction_energy_eV": {"covered": {"rev-vdW-DF2": 1.16, "r²SCAN+rVV10": 1.27, "optB88-vdW": 1.39, "RPBE": 1.27, "range": "0.23 eV, 18% of their mean size (0.23 eV without RPBE)", "signs": "agree"}}, "in_rev-vdW-DF2": {"apart": {"SiI*": "Si to 2 Si", "H*": "H to 1 Si", "HI*": "no bond to the slab", "Si*": "Si to 1 Mo and 4 Si"}, "at_the_top": {"bonds_to_the_slab_Å": {"Si1–Si(s)": [2.39, 2.44, 2.51, 2.62, 2.63], "Si1–Mo(s)": [3.18], "I2–Si(l)": [2.57], "I2–Si(s)": [3.12], "H3–Si(s)": [1.57]}, "own_bonds_Å": {"I2–H3": 2.08}, "bader_charge_e": -0.91, "bader_charges_e": {"Si1": -0.06, "I2": -0.33, "H3": -0.52}, "work_function_eV": {"the_layer_alone": 4.69, "with_it": 4.78}, "wavenumbers_cm-1": "28i 76 115 174 245 275 373 744 1537"}}, "notes": ["The equation's Si* is a further atom on the whole layer, which is often bound more weakly than the layer's own, and its coverage isn't the layer's.", "The clean face's top is no saddle."], "doubts": ["Some of these results are doubtful; see the notes after them."], "notes_on_the_results": {"doubts": ["SiI* moves an atom of the slab or the layer by 1.04 Å, so it doesn't simply lie on the face as that was cut.", "In rev-vdW-DF2 1 of 5 starts of SiI* didn't stay as they were. The lowest of those became I* + Si*, 0.17 eV above the given state, which may be short-lived.", "SiI* on the clean face moves distant atoms of the slab by up to 0.43 Å, so its energy may include a change of the face itself.", "In rev-vdW-DF2 1 of 5 starts of SiI* on the clean face didn't stay as they were. The lowest of those became I* + Si*, 0.56 eV below the given state, which may be short-lived.", "H* moves an atom of the slab or the layer by 1.0 Å, so it doesn't simply lie on the face as that was cut.", "In rev-vdW-DF2 1 of 5 starts of HI* didn't stay as they were. The lowest of those became H* + I*, 1.06 eV below the given state, which may be short-lived.", "Si* moves distant atoms of the slab or the layer by up to 0.93 Å, so its energy may include a change of the face itself."]}, "run_times": ["a search for a fragment's layers with the learned potential PET-MAD (113 atoms): 2,237 s on 16 vCPUs (AMD EPYC).", "anneals by molecular dynamics, and relaxations with a learned potential, and not DFT (93 atoms): 83 s on one shared H100.", "relaxations with a learned potential, and not DFT (93 atoms): 1 s on one shared H100.", "rev-vdW-DF2 relaxation of a slab in our DFT code, 5 runs (93 atoms): 57 to 90 s each on 16 vCPUs (AMD EPYC).", "rev-vdW-DF2 single point on a slab in our DFT code, with a search for lower electronic states, 3 runs (93 to 96 atoms): 21 to 240 s each on 16 vCPUs (AMD EPYC).", "a search for a fragment's poses with the learned potential PET-MAD (95 atoms): 185 s on 16 vCPUs (AMD EPYC).", "a search for a step's saddles with the learned potential PET-MAD (96 atoms): 4,401 s on 16 vCPUs (AMD EPYC).", "rev-vdW-DF2 search for a saddle and its ends in our DFT code, with the learned potential PET-MAD choosing the steps (96 atoms): 739 s on 16 vCPUs (AMD EPYC).", "r²SCAN+rVV10 single point on a slab in our DFT code, with a search for lower electronic states, 2 runs (93 to 96 atoms): 89 to 688 s each on 16 vCPUs (AMD EPYC, Intel Xeon).", "optB88-vdW single point on a slab in our DFT code, with a search for lower electronic states, 2 runs (93 to 96 atoms): 38 to 46 s each on 16 vCPUs (AMD EPYC).", "RPBE single point on a slab in our DFT code, with a search for lower electronic states, 2 runs (93 to 96 atoms): 24 s each on 16 vCPUs (AMD EPYC).", "rev-vdW-DF2 force constants of an adsorbate by finite differences in our DFT code (96 atoms): 178 s on 16 vCPUs (AMD EPYC)."]}